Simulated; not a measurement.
{"formula": "Fe2NiPdN", "space_group": "P4/mmm", "property": "magnetic ground state among collinear orders", "method": {"name": "r²SCAN", "program": "dft", "known_error": "On metals of V to Ni other than oxides and halides in our tests, it told rightly whether a magnet has a net moment or is an antiferromagnet in 82 of 96, made strong magnets' net moments 14% too large on average, and gave moments to 13 of 22 that have no magnetic order. Its competing phases and elements may have used any of our builds. Put on one zero, their energies agreed within 0.13 meV per atom in nine of ten, but about one magnetic run in fifty ended in another state."}, "notes": ["The moments are spins alone, and a site's is that within a sphere whose radius is about 0.4 of its atom's shortest bond.", "Moments that are too large can reverse the polarisation's sign, as they do in iron.", "In our tests r²SCAN made most magnetic metals' net moments too large, a few by over half. A weak moment can be several times too large, and even a large one may not be real."], "caution": "Some of these results are doubtful; see the notes after them.", "structure": {"cell": {"a": 3.862, "c": 3.766}, "sites": [["Fe", "2e", 0, 0.5, 0.5], ["Ni", "1a", 0, 0, 0], ["Pd", "1c", 0.5, 0.5, 0], ["N", "1b", 0, 0, 0.5]], "relaxed_in": "r²SCAN", "starting_structure": "a calculated one from the Alexandria database"}, "values": {"magnetic_order": "ferromagnetic", "kind_of_order_is_decided_in_this_method": true, "net_moment_μB_per_formula_unit": 6.62, "magnetisation_T": 1.37, "site_moments_μB": {"Fe": 2.8, "Ni": 0.36, "Pd": 0.38, "N": 0.04}, "spin_polarisation_at_fermi_level_percent": -73, "list_of_orders": [{"order": "parallel spins", "energy_meV_per_magnetic_atom": 0}, {"order": "spins opposed in none of the Fe–Fe pairs at 2.73 Å, half at 3.77 Å, none of the other Fe–Fe pairs at 3.86 Å and none of the bridged Fe–Fe pairs at 3.86 Å", "energy_meV_per_magnetic_atom": 44}, {"order": "spins opposed in none of the Fe–Fe pairs at 2.73 Å, all at 3.77 Å, none of the other Fe–Fe pairs at 3.86 Å and none of the bridged Fe–Fe pairs at 3.86 Å", "energy_meV_per_magnetic_atom": 75}, {"order": "spins opposed in half of the Fe–Fe pairs at 2.73 Å, none at 3.77 Å, all of the other Fe–Fe pairs at 3.86 Å and all of the bridged Fe–Fe pairs at 3.86 Å", "energy_meV_per_magnetic_atom": 90}]}, "ground_state": {"method": "r²SCAN", "program": "dft", "energy_above_hull_meV_per_atom": 0}, "notes_on_the_results": {"notes": ["By their coarse meshes of k-points, the list's energies can be several meV off.", "The polarisation is averaged over about 0.1 eV, and is negative since it favours the minority spin.", "The pairs that N bridges at over 140° are Ni–N–Ni at 3.77 Å (180°); and Fe–N–Fe at 3.86 Å (180°).", "This is the lowest state found from 11 collinear starts. The list's distances and energies, per Fe, are from rougher runs with fewer k-points, on the structure relaxed from parallel spins. With the two compared states relaxed and with the full k-points, the best other state of short period (spins opposed in half of the Fe–Fe pairs at 2.73 Å, none at 3.77 Å, all of other Fe–Fe at 3.86 Å and all of bridged Fe–Fe at 3.86 Å) lies 75 meV per Fe higher. An order that turns over less often, as with two layers up and two down, or unevenly, as with one spin in four, lies closer to parallel spins, at +44 meV per Fe in the rougher runs, but isn't counted as the best other state. The list leaves out further states, from +91 up."]}}